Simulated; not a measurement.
{"formula": "Zr3Co7Ni2", "space_group": "R-3m", "property": "magnetic ground state among collinear orders", "method": {"name": "r²SCAN", "program": "dft", "known_error": "On metals of V to Ni other than oxides and halides in our tests, it told rightly whether a magnet has a net moment or is an antiferromagnet in 82 of 96, made strong magnets' net moments 14% too large on average, and gave moments to 13 of 22 that have no magnetic order. Its competing phases and elements may have used any of our builds. Put on one zero, their energies agreed within 0.13 meV per atom in nine of ten, but about one magnetic run in fifty ended in another state."}, "notes": ["The moments are spins alone, and a site's is that within a sphere whose radius is about 0.4 of its atom's shortest bond.", "A label such as Zr1 counts that element's sites, in the structure's order.", "Moments that are too large can reverse the polarisation's sign, as they do in iron.", "r²SCAN puts the magnetic metals Cr, Fe and Co too low in energy beside many of their compounds, so one that has been made can seem unstable, most of all where that element is among its competing phases.", "In our tests r²SCAN made most magnetic metals' net moments too large, a few by over half. A weak moment can be several times too large, and even a large one may not be real."], "caution": "Some of these results are doubtful; see the notes after them.", "values": {"magnetic_order": "ferromagnetic", "kind_of_order_is_decided_in_this_method": true, "net_moment_μB_per_formula_unit": 8.71, "magnetisation_T": 0.63, "site_moments_μB": {"Zr1": -0.21, "Zr2": -0.36, "Co1": 1.41, "Co2": 1.58, "Ni": 0.18}, "spin_polarisation_at_fermi_level_percent": -10, "list_of_orders": [{"order": "parallel spins", "energy_meV_per_magnetic_atom": 0}, {"order": "spins opposed in none of the Co2–Co2 pairs at 2.37 Å, all of the Co1–Co2 pairs at 2.51 Å and none of the Co2–Co2 pairs at 4.03 Å", "energy_meV_per_magnetic_atom": 17.2}, {"order": "spins opposed in none of the Co2–Co2 pairs at 2.37 Å, none of the Co1–Co2 pairs at 2.51 Å and all of the Co2–Co2 pairs at 4.03 Å", "energy_meV_per_magnetic_atom": 24}]}, "structure": {"cell": {"a": 4.735, "c": 24.714}, "sites": [["Zr", "3a", 0, 0, 0], ["Zr", "6c", 0, 0, 0.1369], ["Co", "3b", 0, 0, 0.5], ["Co", "18h", 0.1667, 0.8333, 0.2518], ["Ni", "6c", 0, 0, 0.3332]], "relaxed_in": "r²SCAN", "starting_structure": "a calculated one from the Alexandria database"}, "ground_state": {"method": "r²SCAN", "program": "dft", "energy_above_hull_meV_per_atom": 37}, "notes_on_the_results": {"notes": ["By their coarse meshes of k-points, the list's energies can be several meV off.", "The polarisation is averaged over about 0.1 eV, and is negative since it favours the minority spin.", "The opposed moments on Zr are too small to count in the order's name, and over 0.5 μB they would make it ferrimagnetic.", "This is the lowest state found from 13 collinear starts. The list's distances and energies, per Co, are from rougher runs with fewer k-points, on the structure relaxed from parallel spins. With the two compared states relaxed and with the full k-points, the best other state lies 15.7 meV per Co higher. The list leaves out further states, from +36 up."]}}